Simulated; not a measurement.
{"formula": "La2P4O13", "space_group": "C222_1", "property": "effective masses", "method": {"name": "r²SCAN without spin–orbit coupling or phonons, as the bare bands' conductivity masses, averaged over each edge's carriers at 300 K", "program": "The DFT code and BoltzTraP2 26.3.1"}, "notes": ["A carrier's mass is the harmonic mean over directions.", "The distance to the next band is the least at one k-point, among the states within 0.1 eV of the edge.", "Values are capped at 50 mₑ. A heavier mass is only rough, and the interpolation's noise can make it far too light.", "The remaining notes are on the crystal's structure and ground state.", "The gap in r²SCAN is typically 20 to 30% too narrow, by our tests."], "caution": "Some of these results are doubtful; see the notes after them.", "values": {"electron_mass_mₑ": 25, "electron_masses_by_direction_mₑ": {"along a": 8.9, "along c": "over 50", "along b": "over 50"}, "electron_density_of_states_mass_mₑ": 24, "effective_density_of_conduction_states_at_300_K_per_cm3": 3e+21, "conduction_bottom_at": "Γ", "distance_to_the_next_conduction_band_eV": 0.0, "hole_mass_mₑ": 5.3, "hole_masses_by_direction_mₑ": {"along a": 1.9, "along c": 20, "along b": "over 50"}, "hole_density_of_states_mass_mₑ": 8.0, "effective_density_of_valence_states_at_300_K_per_cm3": 5.7e+20, "valence_top_at": "Γ", "distance_to_the_next_valence_band_eV": 0.0}, "structure": {"cell": {"a": 7.354, "b": 17.984, "c": 8.891}, "sites": [["La", "8c", 0.2484, 0.1456, 0.3599], ["P", "8c", 0.2052, 0.065, 0.7353], ["P", "8c", 0.2421, 0.3422, 0.4996], ["O", "4b", 0, 0.9079, 0.25], ["O", "8c", 0.0846, 0.1494, 0.0937], ["O", "8c", 0.0835, 0.3456, 0.6106], ["O", "8c", 0.2103, 0.387, 0.1177], ["O", "8c", 0.2187, 0.4161, 0.3981], ["O", "8c", 0.2175, 0.0169, 0.2866], ["O", "8c", 0.242, 0.276, 0.3972]], "relaxed_in": "r²SCAN", "starting_structure": "a calculated one from the Materials Project"}, "ground_state": {"method": "r²SCAN", "program": "dft", "energy_above_hull_meV_per_atom": 20, "magnetic_order": "none"}, "notes_on_the_results": {"notes": ["Electrons, whose edge lies at Γ: 8.93 mₑ along a, over 160 along c and over 160 along b, with a harmonic mean of 25.2. Their density-of-states mass, with all bands and valleys, is 24.4 mₑ. At the edge's own wavevector, the next band lies 0.01 eV higher. Among the states within 0.1 eV of the edge, that vertical distance falls to zero.", "Holes, whose edge lies at Γ: 1.95 mₑ along a, 19.5 along c and 130 along b, with a harmonic mean of 5.25. Their density-of-states mass, with all bands and valleys, is 8.03 mₑ. At the edge's own wavevector, the next band lies 0.14 eV lower. Among the states within 0.1 eV of the edge, that vertical distance falls to zero.", "The remaining notes are on the crystal's structure and ground state.", "Another structure of this formula, one from the Materials Project in space group C2/c, lies 10 meV per atom below the crystal."], "on_the_method": {"known_error": "We have no test on bands as narrow as its electrons' and holes', whose masses depend strongly on the functional, and whose real carriers often hop as small polarons."}}, "run_times": {"this_property": ["r²SCAN single point with band energies, 5 runs (38 atoms, 3×3×3 k-mesh): from 14 s (bands at 9 k-points) to 2.2 min (bands at 320 k-points) on 16 vCPUs (AMD EPYC), summing to 5.9 min.", "BoltzTraP2, band interpolation and Boltzmann transport (38 atoms, 36 bands, 121 irreducible k-points): 7 s on 4 vCPUs (AMD EPYC).", "Together these used 95 vCPU-minutes."]}}